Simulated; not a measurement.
{"formula": "Ti2Ta2In", "space_group": "I4/mmm", "property": "plasma frequency and Fermi velocity", "method": {"name": "r²SCAN", "program": "The DFT code and BoltzTraP2 26.3.1", "known_error": "In our tests on 28 metals, its plasma frequencies missed the measured ones by 13% in the median and were mostly too high, most of all in the magnets Fe and FeSn, at 1.7 and 2.6 times the measured."}, "notes": ["BoltzTraP2 interpolated the bands from 218 irreducible k-points. The sums over the Fermi surface are at 300 K, without spin–orbit coupling. The plasma frequency is Drude's, unscreened. All electrons are taken to have one mean free path λ, which isn't calculated. Correlations that make electrons heavier are left out."], "values": {"plasma_frequency_eV": 4.46, "rms_fermi_velocity_1e5_m_per_s": 3.92, "resistivity_times_mean_free_path_1e-16_ohm_m2": 10.1, "lowest_plasma_frequency_eV": 1.86, "highest_plasma_frequency_eV": 5.3, "resistivity_times_mean_free_path_along_best_axis_1e-16_ohm_m2": 7.23, "resistivity_times_mean_free_path_along_worst_axis_1e-16_ohm_m2": 50.8}, "structure": {"cell": {"a": 3.328, "c": 16.447}, "sites": [["Ti", "4e", 0, 0, 0.3921], ["Ta", "4e", 0, 0, 0.202], ["In", "2a", 0, 0, 0]], "relaxed_in": "r²SCAN", "starting_structure": "a calculated one from the Alexandria database"}, "ground_state": {"method": "r²SCAN", "program": "dft", "energy_above_hull_meV_per_atom": 0, "magnetic_order": "none"}, "notes_on_the_results": {"notes": ["The plasma frequency is 5.30 eV in the ab plane and 1.86 along c, with a root mean square of 4.46. On their own k-mesh, these sums have 0.90 states per eV and atom at the Fermi level.", "The resistivity times λ is 7.23 × 10⁻¹⁶ Ω m² in the ab plane and 50.8 along c, with a harmonic mean of 10.1."]}, "run_times": {"this_property": ["r²SCAN single point with band energies, 3 runs (5 atoms, 576 k-points): from 13 s (bands at 87 k-points) to 28 s (bands at 320 k-points) on 4 vCPUs (AMD EPYC), summing to 61 s.", "BoltzTraP2, band interpolation and Boltzmann transport, 2 runs (5 atoms, 5 bands): 5 s (87 irreducible k-points) and 6 s (218 irreducible k-points) on 4 vCPUs (AMD EPYC).", "Together these used 4.8 vCPU-minutes."]}}